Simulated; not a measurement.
{"formula": "Mg3BeAl8O16", "space_group": "P6_3mc", "property": "second-order optical susceptibility", "method": {"name": "r²SCAN perturbation theory to third order, for the electrons at low frequency with the ions held", "program": "The DFT code for the response for the crystal's structure, with our own scripts for the figures over directions", "known_error": "In our tests on 17 crystals with gaps over 1.5 eV in r²SCAN, a main entry was typically 15% from the one measured with infrared light and at worst 3 times it, in NaNO₂, and small entries were far rougher."}, "notes": ["The response has local fields but no excitons, and keeps r²SCAN's own gap, which is about 6.3 eV on its k-mesh, though a mesh can miss the band edges.", "d is half of χ⁽²⁾, in Voigt's notation with x along a and z along c. Symmetry, and Kleinman's at low frequency, gives the entries that aren't listed, and all change sign in the inverted crystal.", "A powder's d is Kurtz and Perry's root mean square over orientations, which ignores phase matching. The largest d is a size, without its sign.", "Miller's ratio is the powder's d over the cube of the mean linear susceptibility.", "The remaining notes are on the crystal's structure and ground state.", "The gap in r²SCAN is typically 20 to 30% too narrow, by our tests."], "caution": "The crystal's structure or ground state is in some doubt; see the notes after the results.", "values": {"powder_d_pm_per_V": 0.03, "largest_d_with_pump_and_harmonic_polarised_alike_pm_per_V": 0.08, "light_polarised_for_that_d": "along c", "d_pm_per_V": {"d33": 0.08, "d31": -0.01}, "refractive_indices_for_light_polarised": {"across c": 1.717, "along c": 1.712}, "miller_ratio_pm_per_V": 0.004}, "measured": ["Measured: refractive index 1.722 (taaffeite, single crystal, at 589 nm, in the basal plane).", "Measured: refractive index 1.7182 (taaffeite, single crystal, at 589 nm, along c, natural gemstone 1).", "Measured: refractive index 1.723 (taaffeite, single crystal, at 589 nm, in the basal plane, natural gemstone 1).", "Measured: refractive index 1.719 (taaffeite, single crystal, at 589 nm, along c).", "Measured: refractive index 1.718 (taaffeite, single crystal, at 589 nm, along c)."], "structure": {"cell": {"a": 5.68, "c": 18.323}, "sites": [["Mg", "2a", 0, 0, 0], ["Mg", "2a", 0, 0, 0.2008], ["Mg", "2b", "1/3", "2/3", 0.2665], ["Be", "2b", "1/3", "2/3", 0.0038], ["Al", "2b", "1/3", "2/3", 0.4506], ["Al", "2b", "1/3", "2/3", 0.733], ["Al", "6c", 0.1669, 0.8331, 0.8609], ["Al", "6c", 0.4984, 0.5016, 0.1066], ["O", "2a", 0, 0, 0.3088], ["O", "2b", "1/3", "2/3", 0.1615], ["O", "2b", "1/3", "2/3", 0.5483], ["O", "2b", "1/3", "2/3", 0.9165], ["O", "6c", 0.1618, 0.8382, 0.4175], ["O", "6c", 0.1853, 0.8147, 0.0476], ["O", "6c", 0.1857, 0.8143, 0.6657], ["O", "6c", 0.4807, 0.5193, 0.8003]], "relaxed_in": "r²SCAN", "starting_structure": "a measured one from the Crystallography Open Database"}, "ground_state": {"method": "r²SCAN", "program": "dft", "energy_above_hull_meV_per_atom": 0, "magnetic_order": "none"}, "notes_on_the_results": {"notes": ["The structure was relaxed with older ones.", "The remaining notes are on the crystal's structure and ground state.", "Learned potentials relaxed some other structures of this formula and put them higher, and DFT didn't calculate them, so one may still be lower."]}, "run_times": {"this_property": ["r²SCAN DFPT Raman tensors and χ⁽²⁾ with their ground state (56 atoms, 9 k-points, further k-points of its own for the field's response): 9.8 min on 16 vCPUs (Intel Xeon)."]}}